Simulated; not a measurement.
{"formula": "Sr2ScO3F", "space_group": "P4/nmm", "property": "surface energy and band edges", "of": {"face": "(0 0 1)", "termination": "F, with Sr at 0.68 Å beneath it as cut"}, "method": {"name": "r²SCAN on a slab, with HSE06 for the band edges that are marked so", "program": "dft", "known_error": "In our tests on ten faces, ionisation energies were on average 0.4 eV off in HSE06 and 0.8 in r²SCAN, and up to 1.1 and 1.7 too low (MgO), and seven faces' affinities 0.3 and 0.4 eV off on average, and up to 0.9 and 1.2; the surface energy is untested."}, "notes": ["The cut breaks 12.2 Sr–F (2.46 Å) bonds per nm², for the two new faces together.", "The slab is bare and stoichiometric. A learned potential (PET-OMat) chose its cut and starting positions, from which r²SCAN relaxed it, with its middle held. A reconstruction may have been missed.", "The remaining notes are on the crystal's structure and ground state.", "The gap in r²SCAN is typically 20 to 30% too narrow, by our tests."], "structure": {"origin_choice": 2, "cell": {"a": 4.044, "c": 12.876}, "sites": [["Sr", "2c", 0.25, 0.25, 0.104], ["Sr", "2c", 0.25, 0.25, 0.378], ["Sc", "2c", 0.25, 0.25, 0.7626], ["O", "2c", 0.25, 0.25, 0.9175], ["O", "4f", 0.75, 0.25, 0.2613], ["F", "2c", 0.25, 0.25, 0.5691]], "relaxed_in": "r²SCAN", "starting_structure": "a calculated one, made by putting other elements into a structure from the Materials Project or the Crystallography Open Database and relaxing it with the learned potential PET-OMat", "slab": {"atoms": 28, "thickness_A": 25.8, "surface_cell": {"a": 4.04, "b": 4.04, "gamma": 90.0}}}, "values": {"surface_energy_J_per_m2": 0.57, "ionisation_energy_eV": 4.19, "electron_affinity_eV": -0.1, "ionisation_energy_hse06_eV": 4.88, "electron_affinity_hse06_eV": -0.34, "tensile_surface_stress_averaged_over_directions_N_per_m": 1.1, "outer_atoms_move_out_from_slab_middle_A": {"F": -0.07}}, "ground_state": {"method": "r²SCAN", "program": "dft", "energy_above_hull_meV_per_atom": 18, "magnetic_order": "none"}, "notes_on_the_results": {"notes": ["The slab's lowest empty level lies 0.7 eV below the crystal's conduction band. It isn't counted as a state of the face, since it is bound by under 0.7 eV, if at all, and so probably spreads into the vacuum."]}, "run_times": {"this_property": ["The learned potential PET-OMat, first guess at the structure, which DFT may not use (14 atoms): 10 s on 4 vCPUs (AMD EPYC).", "The learned potential PET-OMat, screening and relaxations of candidate slabs, 3 runs (at most 128 atoms): from 61 s (1 face) to 5.9 min (12 faces) on 16 vCPUs (AMD EPYC), summing to 8.9 min.", "r²SCAN relaxation in a fixed cell (14 atoms, 16 k-points, cell with vacuum, 5 steps): 12 s on 4 vCPUs (Intel Xeon).", "r²SCAN relaxation in a fixed cell, 5 runs (cell with vacuum): from 9 s (28 atoms, 16 k-points, 4 steps) to 54 s (70 atoms, 8 k-points, 7 steps) on 16 vCPUs, summing to 2.6 min.", "r²SCAN single point, 8 runs: from 5 s (14 atoms, 50 k-points) to 39 s (42 atoms, 3 k-points, cell with vacuum) on 4 vCPUs, summing to 2.2 min.", "r²SCAN single point, 4 runs (10 k-points, cell with vacuum): from 14 s to 31 s (both of those: 42 atoms) on 16 vCPUs, summing to 99 s.", "r²SCAN single point with band energies, 3 runs (cell with vacuum): from 13 s (28 atoms, 25 k-points, bands at 23 k-points) to 57 s (70 atoms, 10 k-points, bands at 21 k-points) on 16 vCPUs (AMD EPYC), summing to 2.1 min.", "r²SCAN single point with band energies (14 atoms, 36 k-points, bands at 1 k-point): 7 s on 4 vCPUs (Intel Xeon).", "HSE06 single point with band energies (14 atoms, 36 k-points, bands at 1 k-point): 8 s on 16 vCPUs (Intel Xeon).", "HSE06 single point, 3 runs (cell with vacuum): from 10 s (14 atoms, 9 k-points) to 72 s (42 atoms, 3 k-points) on 16 vCPUs, summing to 1.8 min.", "Together these used 4.8 vCPU-hours.", "These runs were for 3 cuts of its faces together."]}}